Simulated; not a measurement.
{"formula": "Sc6Rh5Al", "space_group": "Immm", "property": "optical response and colour of a metal", "method": {"name": "r²SCAN", "program": "dft", "known_error": "In our tests on 21 metals, its reflectance near 633 nm missed the measured one by 4 percentage points in the median, but by 19 to 28 in copper, TiN and AuAl₂, and in an earlier test by 38 in VN."}, "notes": ["The spectrum is that of independent particles, without local fields or spin–orbit coupling. The free electrons' damping isn't calculated, but taken as 0.1 eV. The transitions between bands are smeared by 0.1 eV, and their lifetimes, which would smooth peaks and dips, are left out.", "A reflectance is a flat surface's at normal incidence, and the colour is that of its mirror reflection in daylight. They and ε are means over polarisations. The film is free-standing and has that mean ε, and the sunlight is AM1.5G. The sphere is far smaller than the wavelength, and a value for a range is a mean over photon energy. The dip is the lowest clear local minimum from 390 to 750 nm, and its place is only rough.", "The lowest plasmon is taken as the first energy at which ε₁ rises through zero with an ε₂ under 2, or under 5 if that zero is sharp. The strongest peak of energy loss can lie far higher. Over 8 eV ε₁ often grazes zero, so the plasmon can be many eV wide, and another zero could have counted. Its energy hasn't been tested against measurement."], "structure": {"cell": {"a": 4.563, "b": 6.507, "c": 13.741}, "sites": [["Sc", "4g", 0, 0.2397, 0], ["Sc", "8l", 0, 0.2547, 0.3299], ["Rh", "2b", 0, 0.5, 0.5], ["Rh", "4i", 0, 0, 0.1678], ["Rh", "4j", 0.5, 0, 0.3377], ["Al", "2c", 0.5, 0.5, 0]], "relaxed_in": "r²SCAN", "starting_structure": "a calculated one from the Alexandria database"}, "values": {"unscreened_plasma_energy_of_free_electrons_eV": 3.16, "least_unscreened_plasma_energy_over_polarisations_eV": 3.09, "polarisation_of_plasmon_and_onset": "none, as they are those of the mean ε", "lowest_plasmon_eV": 12.77, "interband_onset_eV": null, "reflectance_percent": {"450 nm": 32, "550 nm": 38, "633 nm": 51, "650 nm": 54}, "permittivity_at_633_nm": {"ε1": -3.6, "ε2": 8.7}, "dip_in_reflectance": {"wavelength_nm": 480, "reflectance_percent": 31}, "interband_ε2": {"0.5 eV": 177, "0.75 eV": 75, "1 eV": 36, "1.25 eV": 21, "1.5 eV": 14, "2 eV": 8.4, "3 eV": 8.8, "5 eV": 12}, "plasmonic_quality_−ε1/ε2_at_633_nm": 0.42, "colour_CIELAB": {"L*": 69, "a*": 8, "b*": 10, "C*": 13}, "sunlight_absorbed_by_an_opaque_piece_percent": 41, "daylight_through_a_10_nm_film_percent": 47, "width_of_hyperbolic_range_eV": 0.0, "absorption_of_a_small_sphere_in_water_um2_per_um3": {"400 to 700 nm": 21, "700 to 1350 nm": 5.9}, "mean_interband_ε2_from_800_to_2500_nm": 54}, "ground_state": {"method": "r²SCAN", "program": "dft", "energy_above_hull_meV_per_atom": 39, "magnetic_order": "none"}, "notes_on_the_results": {"notes": ["The free electrons' plasma energy is 3.16 eV (3.2 along a, 3.1 along b and 3.2 along c). The mean ε₁ first rises through zero at 0.27 eV, but with an ε₂ of 186 that is too damped to count as a plasmon. The lowest zero that is sharp, or has little loss, is the plasmon at 12.77 eV.", "Up to 8 eV, the mean ε₂ of the transitions between bands has a local peak of 19 at 4.3 eV. It is already over 1 at 0.3 eV, the lowest energy that is looked at, so no onset is given. A clear window, in which it stays under 1 just above the plasmon, is looked for only where the plasmon lies under 5 eV.", "At 633 nm, depending on the polarisation, it reflects 48% along a, 53% along b and 52% along c, a contrast of 4 points by the unrounded values.", "Between 0.5 and 5 eV, a small sphere of it in water absorbs with its most prominent peak at 2.13 eV, where its cross-section for each volume is 26 μm² per μm³ and ε is −1.4 + 7.7i for the polarisation that absorbs most. By 5 eV that cross-section has risen further, to 45. The sphere's plasmon needs ε₁ near −3.5 and a small ε₂.", "From 0.3 eV, the lowest energy that is looked at, to 0.48 eV, ε₁ is negative for one polarisation and positive for another. But to count as hyperbolic it has to be larger in size than ε₂ in both, and no such range is 0.05 eV wide. Within that stretch it comes nearest at 0.44 eV, where ε is 39 + 222i along a, −28 + 176i along b and 26 + 187i along c."]}, "run_times": {"this_property": ["r²SCAN single point with independent-particle optics (12 atoms, 320 k-points, 160-point k-mesh for the optics, 195 bands, k·p interpolation between the k-points): 2.9 min on 4 vCPUs (AMD EPYC)."]}}